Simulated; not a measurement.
{"formula": "TlBa2PaO6", "space_group": "C2/m", "property": "electric field gradients and quadrupole couplings", "method": {"name": "r²SCAN", "program": "dft", "known_error": "In our tests on 74 crystals, 83 quadrupole couplings of various elements lay typically 10% from the measured ones, and within 25% four times in five, though small ones can be far off."}, "notes": ["The gradients are for atoms at rest. Vzz is the tensor's principal value of largest size. A coupling is the size of eQVzz/h, for the isotope's tabulated quadrupole moment Q (Stone, IAEA, INDC(NDS)-0833, 2021). A site's number counts its element's sites in the structure's order. The gradients are calculated with harder PAW data than usual, which can change the gradients at elements other than Pa by about a tenth.", "Spin–orbit coupling is left out, which can move the gradients at and beside Tl and Pa. In our tests it moved some heavy elements' by next to nothing, and Bi's in Bi₂Se₃ by over half.", "The remaining notes are on the crystal's structure and ground state.", "Few compounds of Pa have been made, so a missing competing phase is likelier than usual.", "Where empty 5f levels set the gap, that in r²SCAN can be far narrower than a hybrid functional's, and we haven't tested it against measurement.", "With spin–orbit coupling a gap in r²SCAN is usually too narrow, so it needn't be nearer the real one than the gap without."], "caution": "Some of these results are doubtful; see the notes after them.", "values": {"sites": {"Tl": {"Vzz_1e21_V_per_m2": -3.29, "asymmetry": 0.09}, "Ba": {"Vzz_1e21_V_per_m2": -6.72, "asymmetry": 0.61, "isotope": "137Ba", "quadrupole_coupling_size_MHz": 38.4, "highest_NQR_line_MHz": 20.3}, "Pa": {"Vzz_1e21_V_per_m2": -8.18, "asymmetry": 0.85, "Vzz_axis": "at 47° to its shortest bond (to O)"}, "O1": {"Vzz_1e21_V_per_m2": 4.08, "asymmetry": 0.39, "isotope": "17O", "quadrupole_coupling_size_MHz": 2.53, "highest_NQR_line_MHz": 0.737}, "O2": {"Vzz_1e21_V_per_m2": 4.02, "asymmetry": 0.12, "isotope": "17O", "quadrupole_coupling_size_MHz": 2.49, "highest_NQR_line_MHz": 0.745}}}, "structure": {"cell": {"a": 10.681, "b": 6.156, "c": 6.221, "beta": 125.5}, "sites": [["Tl", "2a", 0, 0, 0], ["Ba", "4i", 0.251, 0, 0.7583], ["Pa", "2d", 0, 0.5, 0.5], ["O", "4i", 0.2567, 0, 0.331], ["O", "8j", 0.0407, 0.2554, 0.7845]], "relaxed_in": "r²SCAN", "starting_structure": "a calculated one from the Alexandria database"}, "ground_state": {"method": "r²SCAN", "program": "dft", "energy_above_hull_meV_per_atom": 0, "magnetic_order": "none"}, "notes_on_the_results": {"notes": ["Where the asymmetry is near 1, Vzz's sign and axis say little."]}, "run_times": {"this_property": ["r²SCAN single point with electric field gradients (10 atoms, 6×6×6 k-mesh, 800 eV cutoff): 28 s on 4 vCPUs (Intel Xeon)."]}}